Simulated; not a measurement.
{"series": "Dopants on 12.5% of the In sites of InAlP₂ (1.4×10²¹ cm⁻³)", "what_changes": "the dopant", "about": "These values are gathered from the members' own records, and the series may have further members that aren't given here. A pair of members is compared in the methods that have both. The methods disagree on it if two put it in opposite orders, each by more than any stated margin, and it's otherwise too close to tell if one is within that margin. Signs are counted likewise. A percentage is null where the mean size is within the margin. Agreement between methods doesn't show that they're right.", "quantities": [{"quantity": "free electrons for each dopant, with holes negative", "methods_and_checks": ["Plane-wave PAW calculations in VASP 6.6.1 (our patched build) of ordered supercells with the undoped lattice, on r²SCAN's structures (with rVV10 in a layered host), with no spin–orbit coupling. Our own script unfolds their bands onto the host's."], "members": [{"member": "Be", "note": "In TASK the conduction edge is another state than in the other methods.", "HSE06": -1.0, "r²SCAN": -1.0, "TASK": -1.0, "LAK": -1.0}, {"member": "C", "note": "It lowers its site's symmetry to the point group m. Another site or form lies close, and the other methods might prefer it. In HSE06, r²SCAN, TASK and LAK it has a moment. In HSE06, r²SCAN, TASK and LAK a band edge isn't well defined. In TASK the conduction edge is another state than in the other methods.", "HSE06": 0.0, "r²SCAN": 0.0, "TASK": 0.0, "LAK": 0.0}, {"member": "Mg", "note": "In TASK the conduction edge is another state than in the other methods.", "HSE06": -1.0, "r²SCAN": -1.0, "TASK": -1.0, "LAK": -1.0}, {"member": "Si", "note": "In HSE06, r²SCAN, TASK and LAK its effect on the Fermi level is uncertain. In TASK the conduction edge is another state than in the other methods.", "HSE06": 1.0, "r²SCAN": 1.0, "TASK": 1.0, "LAK": 1.0}, {"member": "Zn", "note": "In TASK the conduction edge is another state than in the other methods.", "HSE06": -1.0, "r²SCAN": -1.0, "TASK": -1.0, "LAK": -1.0}, {"member": "Ge", "note": "In HSE06, r²SCAN, TASK and LAK it has a moment. In TASK its carriers are neither clearly free nor clearly bound. In TASK a band edge isn't well defined. In HSE06 and LAK other states lie between the host's edges, so the cell's own gap is narrower. In TASK the conduction edge is another state than in the other methods.", "HSE06": 0.0, "r²SCAN": 0.0, "LAK": 0.0}, {"member": "Cd", "note": "In TASK the conduction edge is another state than in the other methods.", "HSE06": -1.0, "r²SCAN": -1.0, "TASK": -1.0, "LAK": -1.0}, {"member": "Sn", "note": "In HSE06, TASK and LAK it has a moment. In TASK and LAK its carriers are neither clearly free nor clearly bound. In TASK a band edge isn't well defined. In TASK the conduction edge is another state than in the other methods.", "HSE06": 1.0, "r²SCAN": 1.0}], "agreement": {"margin": 0.15, "all methods": {"on_each_member's_sign": {"agree": 6, "disagree": 0, "too_close_to_tell": 2}, "on_each_pair's_order": {"agree": 20, "disagree": 0, "too_close_to_tell": 8}}, "r²SCAN against HSE06": {"on_each_member's_sign": {"agree": 6, "disagree": 0, "too_close_to_tell": 2}, "on_each_pair's_order": {"agree": 20, "disagree": 0, "too_close_to_tell": 8}, "mean_difference": 0.0, "mean_absolute_difference_as_percent_of_the_mean_size": 0.0, "mean_absolute_difference_in_changes_between_members_as_percent_of_their_mean_size": 0.0}, "LAK against HSE06": {"on_each_member's_sign": {"agree": 5, "disagree": 0, "too_close_to_tell": 2}, "on_each_pair's_order": {"agree": 14, "disagree": 0, "too_close_to_tell": 7}, "mean_difference": 0.0, "mean_absolute_difference_as_percent_of_the_mean_size": 0.0, "mean_absolute_difference_in_changes_between_members_as_percent_of_their_mean_size": 0.0}, "TASK against HSE06": {"on_each_member's_sign": {"agree": 5, "disagree": 0, "too_close_to_tell": 1}, "on_each_pair's_order": {"agree": 9, "disagree": 0, "too_close_to_tell": 6}, "mean_difference": 0.0, "mean_absolute_difference_as_percent_of_the_mean_size": 0.0, "mean_absolute_difference_in_changes_between_members_as_percent_of_their_mean_size": 0.0}}}, {"quantity": "the gap between the cell's own filled and empty bands, at the undoped lattice, in eV", "methods_and_checks": ["Plane-wave PAW calculations in VASP 6.6.1 (our patched build) of ordered supercells with the undoped lattice, on r²SCAN's structures (with rVV10 in a layered host), with no spin–orbit coupling. Our own script unfolds their bands onto the host's. It's over the k-points that were run, and counts the dopant's own bands. It's negative where they overlap, and isn't given where the carriers are clearly free or a band is partly filled. "], "members": [{"member": "Be", "note": "In TASK the conduction edge is another state than in the other methods."}, {"member": "C", "note": "It lowers its site's symmetry to the point group m. Another site or form lies close, and the other methods might prefer it. In HSE06, r²SCAN, TASK and LAK it has a moment. In HSE06, r²SCAN, TASK and LAK a band edge isn't well defined. In TASK the conduction edge is another state than in the other methods.", "HSE06": 0.989, "r²SCAN": 0.597, "TASK": 0.768, "LAK": 0.753}, {"member": "Mg", "note": "In TASK the conduction edge is another state than in the other methods."}, {"member": "Si", "note": "In HSE06, r²SCAN, TASK and LAK its effect on the Fermi level is uncertain. In TASK the conduction edge is another state than in the other methods."}, {"member": "Zn", "note": "In TASK the conduction edge is another state than in the other methods."}, {"member": "Ge", "note": "In HSE06, r²SCAN, TASK and LAK it has a moment. In TASK its carriers are neither clearly free nor clearly bound. In TASK a band edge isn't well defined. In HSE06 and LAK other states lie between the host's edges, so the cell's own gap is narrower. In TASK the conduction edge is another state than in the other methods.", "HSE06": -0.012, "TASK": -0.18, "LAK": -0.122}, {"member": "Cd", "note": "In TASK the conduction edge is another state than in the other methods."}, {"member": "Sn", "note": "In HSE06, TASK and LAK it has a moment. In TASK and LAK its carriers are neither clearly free nor clearly bound. In TASK a band edge isn't well defined. In TASK the conduction edge is another state than in the other methods."}], "agreement": {"margin": 0.01, "all methods": {"on_each_member's_sign": {"agree": 2, "disagree": 0}, "on_each_pair's_order": {"agree": 1, "disagree": 0}}, "TASK against HSE06": {"on_each_member's_sign": {"agree": 2, "disagree": 0}, "on_each_pair's_order": {"agree": 1, "disagree": 0}, "mean_difference": -0.194, "mean_absolute_difference_as_percent_of_the_mean_size": 38.9, "mean_absolute_difference_in_changes_between_members_as_percent_of_their_mean_size": 5.3}, "LAK against HSE06": {"on_each_member's_sign": {"agree": 2, "disagree": 0}, "on_each_pair's_order": {"agree": 1, "disagree": 0}, "mean_difference": -0.173, "mean_absolute_difference_as_percent_of_the_mean_size": 34.6, "mean_absolute_difference_in_changes_between_members_as_percent_of_their_mean_size": 12.6}}}, {"quantity": "the change in the gap between the host's band edges, at the undoped lattice, in eV", "methods_and_checks": ["Plane-wave PAW calculations in VASP 6.6.1 (our patched build) of ordered supercells with the undoped lattice, on r²SCAN's structures (with rVV10 in a layered host), with no spin–orbit coupling. Our own script unfolds their bands onto the host's. None of these functionals has the carriers' dynamical screening, which narrows a real doped crystal's gap, and only the hybrid has part of their exchange. The gap's narrowing by carriers missed our check: for Si in β-Ga₂O₃ and Zn in GaAs, HSE06 gave only about 12% of that inferred from measurements, and the meta-GGAs about 5%. For 11 isovalent dopants in tetrahedral hosts and In₂O₃, HSE06's change of gap, with the lattice free, always had the measured sign, and a median error of 0.02 eV, or 18% (15 to 34% in the meta-GGAs). It missed our check on the differences between one host's dopants. The array's shape matters. For 147 dopants in two shapes of cell, scaled to one concentration, r²SCAN's change of gap differed by a median of 0.012 eV (28% of it), and for one in ten by over 0.04 eV, or more than its own size. The edges are the host's own, at Γ and at M, and each is the mean of any states that the dopant splits, at one k-point of the cell. Its own states, a split-off one or another valley may lie further into the gap."], "members": [{"member": "Be", "note": "In TASK the conduction edge is another state than in the other methods.", "HSE06": -0.025, "r²SCAN": 0.024, "TASK": 0.071, "LAK": 0.016}, {"member": "C", "note": "It lowers its site's symmetry to the point group m. Another site or form lies close, and the other methods might prefer it. In HSE06, r²SCAN, TASK and LAK it has a moment. In HSE06, r²SCAN, TASK and LAK a band edge isn't well defined. In TASK the conduction edge is another state than in the other methods."}, {"member": "Mg", "note": "In TASK the conduction edge is another state than in the other methods.", "HSE06": 0.011, "r²SCAN": 0.051, "TASK": 0.147, "LAK": 0.05}, {"member": "Si", "note": "In HSE06, r²SCAN, TASK and LAK its effect on the Fermi level is uncertain. In TASK the conduction edge is another state than in the other methods.", "HSE06": -0.112, "r²SCAN": -0.076, "TASK": -0.091, "LAK": -0.09}, {"member": "Zn", "note": "In TASK the conduction edge is another state than in the other methods.", "HSE06": -0.033, "r²SCAN": 0.001, "TASK": 0.015, "LAK": -0.007}, {"member": "Ge", "note": "In HSE06, r²SCAN, TASK and LAK it has a moment. In TASK its carriers are neither clearly free nor clearly bound. In TASK a band edge isn't well defined. In HSE06 and LAK other states lie between the host's edges, so the cell's own gap is narrower. In TASK the conduction edge is another state than in the other methods.", "HSE06": -0.037, "r²SCAN": -0.043, "LAK": -0.05}, {"member": "Cd", "note": "In TASK the conduction edge is another state than in the other methods.", "HSE06": -0.074, "r²SCAN": -0.04, "TASK": -0.019, "LAK": -0.052}, {"member": "Sn", "note": "In HSE06, TASK and LAK it has a moment. In TASK and LAK its carriers are neither clearly free nor clearly bound. In TASK a band edge isn't well defined. In TASK the conduction edge is another state than in the other methods.", "HSE06": -0.055, "r²SCAN": -0.054, "LAK": -0.051}], "agreement": {"margin": 0.01, "all methods": {"on_each_member's_sign": {"agree": 5, "disagree": 2}, "on_each_pair's_order": {"agree": 16, "disagree": 1, "too_close_to_tell": 4}}, "r²SCAN against HSE06": {"on_each_member's_sign": {"agree": 5, "disagree": 1, "too_close_to_tell": 1}, "on_each_pair's_order": {"agree": 17, "disagree": 1, "too_close_to_tell": 3}, "mean_difference": 0.0269, "mean_absolute_difference_as_percent_of_the_mean_size": 57.6, "mean_absolute_difference_in_changes_between_members_as_percent_of_their_mean_size": 50.1}, "LAK against HSE06": {"on_each_member's_sign": {"agree": 5, "disagree": 1, "too_close_to_tell": 1}, "on_each_pair's_order": {"agree": 16, "disagree": 0, "too_close_to_tell": 5}, "mean_difference": 0.0201, "mean_absolute_difference_as_percent_of_the_mean_size": 48.1, "mean_absolute_difference_in_changes_between_members_as_percent_of_their_mean_size": 48.3}, "TASK against HSE06": {"on_each_member's_sign": {"agree": 3, "disagree": 2}, "on_each_pair's_order": {"agree": 9, "disagree": 0, "too_close_to_tell": 1}, "mean_difference": 0.0712, "mean_absolute_difference_as_percent_of_the_mean_size": 139.6, "mean_absolute_difference_in_changes_between_members_as_percent_of_their_mean_size": 94.2}}}, {"quantity": "the change in the gap once the lattice is free, in eV", "methods_and_checks": ["Plane-wave PAW calculations in VASP 6.6.1 (our patched build) of ordered supercells with the undoped lattice, on r²SCAN's structures (with rVV10 in a layered host), with no spin–orbit coupling. Our own script unfolds their bands onto the host's. None of these functionals has the carriers' dynamical screening, which narrows a real doped crystal's gap, and only the hybrid has part of their exchange. The gap's narrowing by carriers missed our check: for Si in β-Ga₂O₃ and Zn in GaAs, HSE06 gave only about 12% of that inferred from measurements, and the meta-GGAs about 5%. For 11 isovalent dopants in tetrahedral hosts and In₂O₃, HSE06's change of gap, with the lattice free, always had the measured sign, and a median error of 0.02 eV, or 18% (15 to 34% in the meta-GGAs). It missed our check on the differences between one host's dopants. The array's shape matters. For 147 dopants in two shapes of cell, scaled to one concentration, r²SCAN's change of gap differed by a median of 0.012 eV (28% of it), and for one in ten by over 0.04 eV, or more than its own size. The edges are the host's own, at Γ and at M, and each is the mean of any states that the dopant splits, at one k-point of the cell. Its own states, a split-off one or another valley may lie further into the gap. To that is added the undoped host's change of gap, in r²SCAN, under the strain that would free the doped cell."], "members": [{"member": "Be", "note": "In TASK the conduction edge is another state than in the other methods.", "HSE06": -0.085, "r²SCAN": -0.036, "LAK": -0.045}, {"member": "C", "note": "It lowers its site's symmetry to the point group m. Another site or form lies close, and the other methods might prefer it. In HSE06, r²SCAN, TASK and LAK it has a moment. In HSE06, r²SCAN, TASK and LAK a band edge isn't well defined. In TASK the conduction edge is another state than in the other methods."}, {"member": "Mg", "note": "In TASK the conduction edge is another state than in the other methods.", "HSE06": -0.027, "r²SCAN": 0.013, "LAK": 0.012}, {"member": "Si", "note": "In HSE06, r²SCAN, TASK and LAK its effect on the Fermi level is uncertain. In TASK the conduction edge is another state than in the other methods.", "HSE06": -0.161, "r²SCAN": -0.125, "LAK": -0.139}, {"member": "Zn", "note": "In TASK the conduction edge is another state than in the other methods.", "HSE06": -0.078, "r²SCAN": -0.044, "LAK": -0.052}, {"member": "Ge", "note": "In HSE06, r²SCAN, TASK and LAK it has a moment. In TASK its carriers are neither clearly free nor clearly bound. In TASK a band edge isn't well defined. In HSE06 and LAK other states lie between the host's edges, so the cell's own gap is narrower. In TASK the conduction edge is another state than in the other methods.", "HSE06": -0.063, "r²SCAN": -0.069, "LAK": -0.076}, {"member": "Cd", "note": "In TASK the conduction edge is another state than in the other methods.", "HSE06": -0.106, "r²SCAN": -0.072, "LAK": -0.084}, {"member": "Sn", "note": "In HSE06, TASK and LAK it has a moment. In TASK and LAK its carriers are neither clearly free nor clearly bound. In TASK a band edge isn't well defined. In TASK the conduction edge is another state than in the other methods.", "HSE06": -0.074, "r²SCAN": -0.073, "LAK": -0.07}], "agreement": {"margin": 0.01, "all methods": {"on_each_member's_sign": {"agree": 6, "disagree": 1}, "on_each_pair's_order": {"agree": 13, "disagree": 3, "too_close_to_tell": 5}}, "r²SCAN against HSE06": {"on_each_member's_sign": {"agree": 6, "disagree": 1}, "on_each_pair's_order": {"agree": 13, "disagree": 3, "too_close_to_tell": 5}, "mean_difference": 0.0269, "mean_absolute_difference_as_percent_of_the_mean_size": 33.7, "mean_absolute_difference_in_changes_between_members_as_percent_of_their_mean_size": 49.1}, "LAK against HSE06": {"on_each_member's_sign": {"agree": 6, "disagree": 1}, "on_each_pair's_order": {"agree": 14, "disagree": 3, "too_close_to_tell": 4}, "mean_difference": 0.02, "mean_absolute_difference_as_percent_of_the_mean_size": 27.9, "mean_absolute_difference_in_changes_between_members_as_percent_of_their_mean_size": 46.7}}}, {"quantity": "the Fermi level's depth into the valence band, in eV", "methods_and_checks": ["Plane-wave PAW calculations in VASP 6.6.1 (our patched build) of ordered supercells with the undoped lattice, on r²SCAN's structures (with rVV10 in a layered host), with no spin–orbit coupling. Our own script unfolds their bands onto the host's. The rise of the absorption edge, or of the Fermi level over the valence edge, missed our check: for 10 donors in oxides and GaN, HSE06's was always above the measured one, by a median of 0.24 eV, or 82%, and the meta-GGAs' by 0.23 to 0.29 eV. It had the right order in 39 of the 41 pairs of one lab's samples that differ by over 0.05 eV. Between two shapes of cell, for 120 donors and acceptors in r²SCAN, the dopant's effect on the Fermi level differed by a median of 0.006 eV (2% of its depth), and for one in ten by over 0.04 eV (9%). Its effect on the mass differed by under 4% of the mass for nine in ten."], "members": [{"member": "Be", "note": "In TASK the conduction edge is another state than in the other methods.", "HSE06": 0.3, "r²SCAN": 0.276, "TASK": 0.285, "LAK": 0.266}, {"member": "Mg", "note": "In TASK the conduction edge is another state than in the other methods.", "HSE06": 0.285, "r²SCAN": 0.26, "TASK": 0.268, "LAK": 0.248}, {"member": "Zn", "note": "In TASK the conduction edge is another state than in the other methods.", "HSE06": 0.301, "r²SCAN": 0.276, "TASK": 0.284, "LAK": 0.261}, {"member": "Cd", "note": "In TASK the conduction edge is another state than in the other methods.", "HSE06": 0.287, "r²SCAN": 0.267, "TASK": 0.273, "LAK": 0.249}], "agreement": {"margin": 0.03, "all methods": {"on_each_member's_sign": {"agree": 4, "disagree": 0}, "on_each_pair's_order": {"agree": 0, "disagree": 0, "too_close_to_tell": 6}}, "r²SCAN against HSE06": {"on_each_member's_sign": {"agree": 4, "disagree": 0}, "on_each_pair's_order": {"agree": 0, "disagree": 0, "too_close_to_tell": 6}, "mean_difference": -0.0235, "mean_absolute_difference_as_percent_of_the_mean_size": 8.0, "mean_absolute_difference_in_changes_between_members_as_percent_of_their_mean_size": null}, "TASK against HSE06": {"on_each_member's_sign": {"agree": 4, "disagree": 0}, "on_each_pair's_order": {"agree": 0, "disagree": 0, "too_close_to_tell": 6}, "mean_difference": -0.0157, "mean_absolute_difference_as_percent_of_the_mean_size": 5.4, "mean_absolute_difference_in_changes_between_members_as_percent_of_their_mean_size": null}, "LAK against HSE06": {"on_each_member's_sign": {"agree": 4, "disagree": 0}, "on_each_pair's_order": {"agree": 0, "disagree": 0, "too_close_to_tell": 6}, "mean_difference": -0.0372, "mean_absolute_difference_as_percent_of_the_mean_size": 12.7, "mean_absolute_difference_in_changes_between_members_as_percent_of_their_mean_size": null}}}, {"quantity": "the holes' optical mass, in free electron masses", "methods_and_checks": ["Plane-wave PAW calculations in VASP 6.6.1 (our patched build) of ordered supercells with the undoped lattice, on r²SCAN's structures (with rVV10 in a layered host), with no spin–orbit coupling. Our own script unfolds their bands onto the host's. The masses missed our check against measured plasma energies: for 10 pairs of host and dopant, HSE06's median error was 32%, and the meta-GGAs' 19 to 34%. In HSE06, Mo in In₂O₃ got no mass, and counts as a miss. P in Ge was within 1%, Sn in In₂O₃ about 10% too light, C in GaAs 45% too heavy, and Nb in SrTiO₃ 65% too light. Two labs' masses for Al in ZnO themselves differ by a factor of 1.8. Between two shapes of cell, for 120 donors and acceptors in r²SCAN, the dopant's effect on the Fermi level differed by a median of 0.006 eV (2% of its depth), and for one in ten by over 0.04 eV (9%). Its effect on the mass differed by under 4% of the mass for nine in ten."], "members": [{"member": "Be", "note": "In TASK the conduction edge is another state than in the other methods.", "HSE06": 0.646, "r²SCAN": 0.683, "TASK": 0.666, "LAK": 0.719}, {"member": "Mg", "note": "In TASK the conduction edge is another state than in the other methods.", "HSE06": 0.707, "r²SCAN": 0.754, "TASK": 0.741, "LAK": 0.797}, {"member": "Zn", "note": "In TASK the conduction edge is another state than in the other methods.", "HSE06": 0.652, "r²SCAN": 0.689, "TASK": 0.675, "LAK": 0.729}, {"member": "Cd", "note": "In TASK the conduction edge is another state than in the other methods.", "HSE06": 0.687, "r²SCAN": 0.73, "TASK": 0.717, "LAK": 0.776}], "agreement": {"margin": 0.06, "all methods": {"on_each_member's_sign": {"agree": 4, "disagree": 0}, "on_each_pair's_order": {"agree": 1, "disagree": 0, "too_close_to_tell": 5}}, "r²SCAN against HSE06": {"on_each_member's_sign": {"agree": 4, "disagree": 0}, "on_each_pair's_order": {"agree": 1, "disagree": 0, "too_close_to_tell": 5}, "mean_difference": 0.041, "mean_absolute_difference_as_percent_of_the_mean_size": 6.1, "mean_absolute_difference_in_changes_between_members_as_percent_of_their_mean_size": null}, "TASK against HSE06": {"on_each_member's_sign": {"agree": 4, "disagree": 0}, "on_each_pair's_order": {"agree": 1, "disagree": 0, "too_close_to_tell": 5}, "mean_difference": 0.0267, "mean_absolute_difference_as_percent_of_the_mean_size": 4.0, "mean_absolute_difference_in_changes_between_members_as_percent_of_their_mean_size": null}, "LAK against HSE06": {"on_each_member's_sign": {"agree": 4, "disagree": 0}, "on_each_pair's_order": {"agree": 1, "disagree": 0, "too_close_to_tell": 5}, "mean_difference": 0.0822, "mean_absolute_difference_as_percent_of_the_mean_size": 12.2, "mean_absolute_difference_in_changes_between_members_as_percent_of_their_mean_size": null}}}, {"quantity": "the holes' optical mass over that of the undoped host's rigid bands with as many, less one, in %", "methods_and_checks": ["Plane-wave PAW calculations in VASP 6.6.1 (our patched build) of ordered supercells with the undoped lattice, on r²SCAN's structures (with rVV10 in a layered host), with no spin–orbit coupling. Our own script unfolds their bands onto the host's. Between two shapes of cell, for 120 donors and acceptors in r²SCAN, the dopant's effect on the Fermi level differed by a median of 0.006 eV (2% of its depth), and for one in ten by over 0.04 eV (9%). Its effect on the mass differed by under 4% of the mass for nine in ten."], "members": [{"member": "Be", "note": "In TASK the conduction edge is another state than in the other methods.", "HSE06": -2.0, "r²SCAN": -1.0, "TASK": -1.0, "LAK": -1.0}, {"member": "Mg", "note": "In TASK the conduction edge is another state than in the other methods.", "HSE06": 7.0, "r²SCAN": 10.0, "TASK": 10.0, "LAK": 10.0}, {"member": "Zn", "note": "In TASK the conduction edge is another state than in the other methods.", "HSE06": -1.0, "r²SCAN": 0.0, "TASK": 1.0, "LAK": 0.0}, {"member": "Cd", "note": "In TASK the conduction edge is another state than in the other methods.", "HSE06": 4.0, "r²SCAN": 6.0, "TASK": 7.0, "LAK": 7.0}], "agreement": {"margin": 8.0, "all methods": {"on_each_member's_sign": {"agree": 0, "disagree": 0, "too_close_to_tell": 4}, "on_each_pair's_order": {"agree": 1, "disagree": 0, "too_close_to_tell": 5}}, "r²SCAN against HSE06": {"on_each_member's_sign": {"agree": 0, "disagree": 0, "too_close_to_tell": 4}, "on_each_pair's_order": {"agree": 1, "disagree": 0, "too_close_to_tell": 5}, "mean_difference": 1.75, "mean_absolute_difference_as_percent_of_the_mean_size": null, "mean_absolute_difference_in_changes_between_members_as_percent_of_their_mean_size": null}, "TASK against HSE06": {"on_each_member's_sign": {"agree": 0, "disagree": 0, "too_close_to_tell": 4}, "on_each_pair's_order": {"agree": 1, "disagree": 0, "too_close_to_tell": 5}, "mean_difference": 2.25, "mean_absolute_difference_as_percent_of_the_mean_size": null, "mean_absolute_difference_in_changes_between_members_as_percent_of_their_mean_size": null}, "LAK against HSE06": {"on_each_member's_sign": {"agree": 0, "disagree": 0, "too_close_to_tell": 4}, "on_each_pair's_order": {"agree": 1, "disagree": 0, "too_close_to_tell": 5}, "mean_difference": 2.0, "mean_absolute_difference_as_percent_of_the_mean_size": null, "mean_absolute_difference_in_changes_between_members_as_percent_of_their_mean_size": null}}}, {"quantity": "the lattice's mean linear strain over the dopants' density, in Å³", "methods_and_checks": [{"for": ["Be", "C", "Mg", "Zn", "Ge", "Cd"], "about": "r²SCAN in VASP 6.6.1 (our patched build): the stress of an ordered supercell, relaxed at the undoped lattice, over the host's stiffness. Against measured lattices, for 17 dopants in Si, Ge, diamond, GaAs, GaSb and two oxides, the median error in the strain over the dopants' density was 0.25 Å³, or 9%, with every sign right, which passed our check. In those oxides, Nb's in SrTiO₃ was 1% too large, and Sn's in In₂O₃ 37% too small. It has no layered host."}, {"for": ["Si", "Sn"], "about": "r²SCAN in VASP 6.6.1 (our patched build): the stress of an ordered supercell, relaxed at the undoped lattice, over the host's stiffness. Against measured lattices, for 17 dopants in Si, Ge, diamond, GaAs, GaSb and two oxides, the median error in the strain over the dopants' density was 0.25 Å³, or 9%, with every sign right, which passed our check. In those oxides, Nb's in SrTiO₃ was 1% too large, and Sn's in In₂O₃ 37% too small. It has no layered host. "}], "members": [{"member": "Be", "note": "In TASK the conduction edge is another state than in the other methods.", "r²SCAN": -7.06}, {"member": "C", "note": "It lowers its site's symmetry to the point group m. Another site or form lies close, and the other methods might prefer it. In HSE06, r²SCAN, TASK and LAK it has a moment. In HSE06, r²SCAN, TASK and LAK a band edge isn't well defined. In TASK the conduction edge is another state than in the other methods.", "r²SCAN": -9.16}, {"member": "Mg", "note": "In TASK the conduction edge is another state than in the other methods.", "r²SCAN": -0.84}, {"member": "Si", "note": "In HSE06, r²SCAN, TASK and LAK its effect on the Fermi level is uncertain. In TASK the conduction edge is another state than in the other methods.", "r²SCAN": -5.17}, {"member": "Zn", "note": "In TASK the conduction edge is another state than in the other methods.", "r²SCAN": -3.68}, {"member": "Ge", "note": "In HSE06, r²SCAN, TASK and LAK it has a moment. In TASK its carriers are neither clearly free nor clearly bound. In TASK a band edge isn't well defined. In HSE06 and LAK other states lie between the host's edges, so the cell's own gap is narrower. In TASK the conduction edge is another state than in the other methods.", "r²SCAN": -1.98}, {"member": "Cd", "note": "In TASK the conduction edge is another state than in the other methods.", "r²SCAN": -0.3}, {"member": "Sn", "note": "In HSE06, TASK and LAK it has a moment. In TASK and LAK its carriers are neither clearly free nor clearly bound. In TASK a band edge isn't well defined. In TASK the conduction edge is another state than in the other methods.", "r²SCAN": 0.81}]}, {"quantity": "the scattering potential for holes, in eV Å³", "methods_and_checks": ["Plane-wave PAW calculations in VASP 6.6.1 (our patched build) of ordered supercells with the undoped lattice, on r²SCAN's structures (with rVV10 in a layered host), with no spin–orbit coupling. Our own script unfolds their bands onto the host's. The array folds host states near the valence edge onto each other, and the dopant's self-consistent potential mixes them. The scattering potential is the root-mean-square matrix element between those that first become nearly level, about 0.21 eV from the edge and 0.78 Å⁻¹ apart, times the cell's volume. Where a second band is nearly level at the same wavevector, the mean includes the element with it too, which may be zero by symmetry. In the Born approximation the rate of scattering between them goes as its square. It isn't a mobility, and says nothing of scattering between other states. It's left out where the dopant mixes them strongly with further levels. It hasn't been checked against measurements."], "members": [{"member": "Be", "note": "In TASK the conduction edge is another state than in the other methods.", "r²SCAN": 2.0, "TASK": 3.0, "LAK": 3.0}, {"member": "Mg", "note": "In TASK the conduction edge is another state than in the other methods.", "HSE06": 28.0, "r²SCAN": 33.0, "TASK": 34.0, "LAK": 35.0}, {"member": "Zn", "note": "In TASK the conduction edge is another state than in the other methods.", "HSE06": 42.0, "r²SCAN": 46.0, "TASK": 52.0, "LAK": 51.0}, {"member": "Cd", "note": "In TASK the conduction edge is another state than in the other methods.", "HSE06": 81.0, "r²SCAN": 77.0, "TASK": 84.0, "LAK": 83.0}], "agreement": {"margin": 10.0, "all methods": {"on_each_member's_sign": {"agree": 3, "disagree": 0, "too_close_to_tell": 1}, "on_each_pair's_order": {"agree": 6, "disagree": 0}}, "TASK against r²SCAN": {"on_each_member's_sign": {"agree": 3, "disagree": 0, "too_close_to_tell": 1}, "on_each_pair's_order": {"agree": 6, "disagree": 0}, "mean_difference": 3.75, "mean_absolute_difference_as_percent_of_the_mean_size": 9.5, "mean_absolute_difference_in_changes_between_members_as_percent_of_their_mean_size": 9.7}, "LAK against r²SCAN": {"on_each_member's_sign": {"agree": 3, "disagree": 0, "too_close_to_tell": 1}, "on_each_pair's_order": {"agree": 6, "disagree": 0}, "mean_difference": 3.5, "mean_absolute_difference_as_percent_of_the_mean_size": 8.9, "mean_absolute_difference_in_changes_between_members_as_percent_of_their_mean_size": 7.6}, "HSE06 against r²SCAN": {"on_each_member's_sign": {"agree": 3, "disagree": 0}, "on_each_pair's_order": {"agree": 3, "disagree": 0}, "mean_difference": -1.67, "mean_absolute_difference_as_percent_of_the_mean_size": 8.3, "mean_absolute_difference_in_changes_between_members_as_percent_of_their_mean_size": 20.5}}}]}